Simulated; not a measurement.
{"formula": "Ca3In2As4", "space_group": "Pnnm", "property": "self-trapping of a carrier as a small polaron", "of": {"carrier": "electron"}, "method": {"name": "r²SCAN+rVV10 supercell at one k-point, searched from several distortions in PBEsol, with the carrier's self-interaction avoided by taking its energy from an orbital of the distorted, neutral cell and its forces from a run with a twentieth of it, and corrected for the cell's size", "program": "VASP 6.6.1, with our DFT code for the permittivities, and pydefect 0.10.1 for the correction", "known_error": "In 34 cases in oxides and halides, of which only three were free holes, it agreed with measurement on whether a carrier traps itself."}, "notes": ["A starting distortion around a single atom was calculated for Ca and In, and for no other element.", "Only a few of the crystal's bonds and sites were distorted, so a trap elsewhere isn't ruled out."], "caution": "The crystal's structure or ground state is in some doubt; see the notes after the results.", "structure": {"cell": {"a": 6.606, "b": 16.095, "c": 4.314}, "sites": [["Ca", "2a", 0, 0, 0], ["Ca", "4g", 0.2779, 0.1954, 0], ["In", "4g", 0.14, 0.4117, 0], ["As", "4g", 0.2289, 0.827, 0], ["As", "4g", 0.2576, 0.5708, 0]], "relaxed_in": "r²SCAN+rVV10", "starting_structure": "a calculated one from the Materials Project"}, "values": {"trapping_energy_eV": 0.0}, "ground_state": {"method": "r²SCAN+rVV10", "program": "our DFT code", "energy_above_hull_meV_per_atom": 0, "magnetic_order": "none"}, "notes_on_the_results": {"notes": ["The supercell has 72 atoms, and its images lie 10.9 Å apart. In that cell, at one mean-value k-point, away from Γ, VASP relaxed four starting distortions with PBEsol, in which none bound the electron, and then the likeliest of them with r²SCAN+rVV10. In r²SCAN+rVV10, at that k-point, the undistorted cell's lowest empty orbital is 44% on As, 30% on In and 27% on Ca, counting only what lies within spheres about the atoms, which would miss much of it if it is s-like.", "No self-trapped electron was found. Held on a single In (one with 4 As neighbours), it costs 0.71 eV more than a free electron at the conduction-band bottom, and is on the verge of spreading out. So the trapping energy is given as 0. A large polaron, wider than the cell, isn't ruled out.", "The remaining notes are on the crystal's structure and ground state.", "Learned potentials relaxed some other structures of this formula and put them higher, and DFT didn't calculate them, so one may still be lower.", "At its size, the gap in r²SCAN+rVV10 is typically 20 to 40% too narrow, by our tests, and can be under half the real one."]}, "run_times": {"this_property": ["Our DFT code, r²SCAN single point, 2 runs (18 atoms): 15 s (24 k-points) and 22 s (84 k-points) on 4 vCPUs (AMD EPYC).", "Our DFT code, r²SCAN single point with band energies (18 atoms, 48 k-points, bands at 90 k-points): 24 s on 16 vCPUs (AMD EPYC).", "Our DFT code, r²SCAN single point with band energies (18 atoms, 48 k-points, bands at 4 k-points): 20 s on 4 vCPUs (AMD EPYC).", "Our DFT code, r²SCAN DFPT Γ-point phonons, permittivity and Born charges with their ground state (18 atoms, 84 k-points, further k-points of its own for the field's response): 8.8 min on 16 vCPUs (Intel Xeon).", "pydefect, finite-size charge corrections: 4 s on 4 vCPUs (AMD EPYC)."]}}